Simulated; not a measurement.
{"formula": "ZnIn2S4", "space_group": "P2/m", "property": "Bader charges", "method": {"name": "r²SCAN+rVV10, with Bader's analysis of the density", "program": "our DFT code", "known_error": "In our tests on over 100 crystals, our DFT code's and VASP's mean charges of an element differed by 0.01 e in the median, and by about 0.3 e at most, in perchlorates, where our DFT code's match a calculation with all the electrons."}, "notes": ["Sites are numbered by element in the order of the structure's list, and are given only where an element's atoms differ by 0.05 e or more.", "A Bader charge is not an oxidation state: in a salt it's usually smaller, and in an alloy it also counts how the atoms share the space.", "Our own script averages the atoms' charges, and gives any maximum of the density on a bond between two like atoms of a non-metal or metalloid to those atoms.", "The remaining notes are on the crystal's structure and ground state.", "The gap in r²SCAN+rVV10 is typically 20 to 30% too narrow, by our tests."], "structure": {"cell": {"a": 6.695, "b": 3.869, "c": 12.545, "beta": 100.07}, "sites": [["Zn", "2m", 0.2379, 0, 0.697], ["In", "1a", 0, 0, 0], ["In", "1e", 0.5, 0.5, 0], ["In", "2n", 0.278, 0.5, 0.3181], ["S", "2m", 0.1071, 0, 0.3802], ["S", "2m", 0.2956, 0, 0.8884], ["S", "2n", 0.2026, 0.5, 0.1123], ["S", "2n", 0.3566, 0.5, 0.627]], "relaxed_in": "r²SCAN+rVV10", "starting_structure": "a calculated one from the Alexandria database"}, "values": {"mean_charges_e": {"Zn": 0.96, "In": 1.41, "S": -0.94}, "charges_of_unlike_sites_e": {"In1": 1.47, "In2": 1.46, "In3": 1.35, "S1": -0.89, "S2": -0.98, "S3": -1.0, "S4": -0.91}, "mean_basin_volumes_Å3": {"Zn": 13.4, "In": 16.7, "S": 28.3}}, "ground_state": {"method": "r²SCAN+rVV10", "program": "our DFT code", "energy_above_hull_meV_per_atom": 14, "magnetic_order": "none"}, "notes_on_the_results": {"notes": ["The remaining notes are on the crystal's structure and ground state.", "The crystal lies 14 meV per atom above another structure of this formula, one from the Materials Project in space group Fd-3m."]}, "run_times": {"this_property": ["Our DFT code, r²SCAN+rVV10 single point with Bader charges (14 atoms, 120 k-points): 11 s on 16 vCPUs (Intel Xeon)."]}}